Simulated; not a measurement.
{"formula": "Pd2Cu3Au3", "space_group": "Immm", "property": "electric field gradients and quadrupole couplings", "method": {"name": "r²SCAN", "program": "dft", "known_error": "These runs use's own PAW data, which differ from the ground state's."}, "notes": ["The gradients are for atoms at rest. Vzz is the tensor's principal value of largest size. A coupling is the size of eQVzz/h, for the isotope's tabulated quadrupole moment Q (Stone, IAEA, INDC(NDS)-0833, 2021). A site's number counts its element's sites in the structure's order.", "Spin–orbit coupling is left out, which can move the gradients at and beside Au. In our tests it moved some heavy elements' by next to nothing, and Bi's in Bi₂Se₃ by over half."], "caution": "Some of these results are doubtful; see the notes after them.", "values": {"sites": {"Pd": {"Vzz_1e21_V_per_m2": null}, "Cu1": {"Vzz_1e21_V_per_m2": -1.27, "asymmetry": 0.61, "isotope": "63Cu", "quadrupole_coupling_size_MHz": 6.78, "highest_NQR_line_MHz": 3.59}, "Cu2": {"Vzz_1e21_V_per_m2": -0.69, "asymmetry": 0.06, "isotope": "63Cu", "quadrupole_coupling_size_MHz": 3.7, "highest_NQR_line_MHz": 1.85}, "Au1": {"Vzz_1e21_V_per_m2": 10.1, "asymmetry": 0.12, "Vzz_axis": "along a", "isotope": "197Au", "quadrupole_coupling_size_MHz": 134, "highest_NQR_line_MHz": 67.1}, "Au2": {"Vzz_1e21_V_per_m2": 6.1, "asymmetry": 0.52, "Vzz_axis": "along a", "isotope": "197Au", "quadrupole_coupling_size_MHz": 80.7, "highest_NQR_line_MHz": 42.2}}}, "structure": {"cell": {"a": 3.741, "b": 3.985, "c": 15.75}, "sites": [["Pd", "4i", 0, 0, 0.2526], ["Cu", "2a", 0, 0, 0], ["Cu", "4j", 0.5, 0, 0.3726], ["Au", "2c", 0.5, 0.5, 0], ["Au", "4j", 0.5, 0, 0.1232]], "relaxed_in": "r²SCAN", "starting_structure": "a calculated one from the Alexandria database"}, "ground_state": {"method": "r²SCAN", "program": "dft", "energy_above_hull_meV_per_atom": 40, "magnetic_order": "none"}, "notes_on_the_results": {"notes": ["In 10²¹ V/m², Vzz comes out as +0.08 (asymmetry 0.99) at Pd. That isn't given as a value, since it changes much with the k-points.", "By Löwdin's projections in the DFT code, Au1's d orbitals hold 9.76 electrons, and dxy + dx²−y² − (dxz + dyz)/2 − dz² is −0.02, with z along the axis of Vzz; Au2's d orbitals hold 9.74 electrons, and dxy + dx²−y² − (dxz + dyz)/2 − dz² is −0.01, with z along the axis of Vzz. These counts move charge from anions to cations, so they compare only between sites with like neighbours, and to about 0.03 electron. A positive imbalance makes Vzz more positive, but uneven p orbitals, which aren't counted, often outweigh it.", "The gradient at Au1 and Au2 is less sure than the known error says. Those of linear gold(I) were 11 to 38% too small, and those of square-planar gold(III) up to 1.9 mm/s off, most of all where the measured one is near zero.", "At Cu1 and Cu2, a coarser mesh of k-points may change the gradient by up to a quarter, or by 0.04 × 10²¹ V/m² where it is small.", "Where the asymmetry is near 1, Vzz's sign and axis say little."]}, "run_times": {"this_property": ["r²SCAN single point with electric field gradients (8 atoms, 3,456 k-points): 86 s on 4 vCPUs (Intel Xeon).", "r²SCAN single point with electric field gradients on a coarser k-mesh as a check (8 atoms, 1,600 k-points): 2.0 min on 4 vCPUs (Intel Xeon).", "r²SCAN single point (8 atoms, 800 k-points): 43 s on 4 vCPUs (AMD EPYC).", "Together these used 17 vCPU-minutes."]}}